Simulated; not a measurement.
{"formula": "Rh4PtZn2Ga", "space_group": "P4/mmm", "property": "relaxed structure and formation energy", "method": {"name": "r²SCAN", "program": "dft", "known_error": "On alloys and other crystals with few anions or none in our tests, it missed measured formation enthalpies by 0.05 eV per atom and volumes by 1.5% on average. Its competing phases and elements may have used any of our builds. Put on one zero, their energies agreed within 0.13 meV per atom in nine of ten, but about one magnetic run in fifty ended in another state."}, "notes": ["A learned potential took the relaxation's first steps, and DFT finished it. No distortion of lower symmetry was looked for, except any that an order of spins or orbitals brings, so the crystal may be unstable against one.", "The values with spin–orbit coupling rest on a further run, with no atom moved. All the others leave it out.", "The hull is built from a list of measured and predicted phases of these elements, in the same method. Most of those were relaxed by a learned potential and then loosely by DFT, which in a few left the potential's cell as it was.", "In our tests the cohesive energies of 22 transition metals missed by 0.4 eV per atom on average, and a compound carries its elements' errors in proportion.", "The states at the Fermi level are averaged over about 0.1 eV.", "A label such as Zn1 counts that element's sites, in the structure's order.", "The formation energy is relative to fcc Rh, fcc Pt, hcp Zn and α-Ga.", "Our list of phases has no other structure of this formula, so none was compared."], "values": {"formation_energy_eV_per_atom": -0.39, "energy_above_hull_meV_per_atom": 107, "cohesive_energy_eV_per_atom": 4.54, "band_gap_eV": 0.0, "states_at_fermi_level_per_eV_per_atom": 0.9, "unenhanced_sommerfeld_coefficient_mJ_per_K2_per_mol_of_atoms": 2.12, "density_g_per_cm3": 12.17, "volume_Å3_per_atom": 13.77, "magnetic_order": "none", "formation_energy_with_spin_orbit_eV_per_atom": -0.391, "band_gap_with_spin_orbit_eV": 0.0, "states_at_fermi_level_with_spin_orbit_per_eV_per_atom": 0.89, "dimensions_of_bonding": 3, "is_polar": false, "nearest_neighbours_Å": {"Rh–Ga": 2.56, "Rh–Zn": 2.56, "Rh–Pt": 2.68}, "neighbours": {"Rh": "4 Zn (2 at 2.56 and 2 at 2.68 Å), 2 Ga at 2.56 Å, 2 Pt at 2.68 Å and 5 Rh (4 at 2.93 and 1 at 3.01 Å)", "Pt": "8 Rh at 2.68 Å and 4 Zn at 2.93 Å", "Zn1": "8 Rh at 2.56 Å and 4 Ga at 2.93 Å", "Zn2": "8 Rh at 2.68 Å and 4 Pt at 2.93 Å", "Ga": "8 Rh at 2.56 Å and 4 Zn at 2.93 Å"}, "lowest_mixture_of_other_formulas": [{"formula": "Rh2ZnGa", "space_group": "Fm-3m", "share_of_atoms": 0.5, "formation_energy_eV_per_atom": -0.676, "structure_is_from": "the Materials Project"}, {"formula": "PtZn", "space_group": "P4/mmm", "share_of_atoms": 0.25, "formation_energy_eV_per_atom": -0.632, "structure_is_from": "the Materials Project"}, {"formula": "Rh", "share_of_atoms": 0.25}], "energy_above_that_mixture_meV_per_atom": 107}, "structure": {"cell": {"a": 4.149, "c": 6.399}, "sites": [["Rh", "4i", 0, 0.5, 0.2649], ["Pt", "1a", 0, 0, 0], ["Zn", "1b", 0, 0, 0.5], ["Zn", "1c", 0.5, 0.5, 0], ["Ga", "1d", 0.5, 0.5, 0.5]], "relaxed_in": "r²SCAN", "before_relaxation": {"source": "a calculated one from the Open Quantum Materials Database", "space_group": "P4/mmm", "cell": {"a": 4.214, "c": 6.394}, "sites": [["Rh", "4i", 0, 0.5, 0.2634], ["Pt", "1a", 0, 0, 0], ["Zn", "1b", 0, 0, 0.5], ["Zn", "1c", 0.5, 0.5, 0], ["Ga", "1d", 0.5, 0.5, 0.5]]}}, "notes_on_the_results": {"notes": ["No lower state came from starting with parallel or opposed spins."]}, "run_times": {"relaxation_and_ground_state": ["The learned potential PET-MAD, first guess at the structure, which DFT may not use (8 atoms): 9 s on 4 vCPUs (AMD EPYC).", "r²SCAN single point, 17 runs: from 8 s (8 atoms, 288 k-points, light settings) to 37 s (16 atoms, 144 k-points, spin-polarised, light settings) on 4 vCPUs (Intel Xeon), summing to 5.8 min.", "r²SCAN relaxation (8 atoms, 384 k-points, 5 steps): 24 s on 4 vCPUs (Intel Xeon).", "r²SCAN single point with band energies (8 atoms, 384 k-points, bands at 193 k-points): 17 s on 4 vCPUs (Intel Xeon).", "r²SCAN single point with density of states (8 atoms, 245 k-points, 1,960-point k-mesh for the density of states): 18 s on 4 vCPUs (Intel Xeon).", "r²SCAN+SOC single point with density of states (8 atoms, 245 k-points, 1,960-point k-mesh for the density of states): 43 s on 16 vCPUs (Intel Xeon).", "Together these used 39 vCPU-minutes."]}}